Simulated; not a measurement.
{"material": "amorphous Zr₅₀Bi₂₅Ti₂₅ oxide", "nominal_atomic_percent": {"Bi": 8.7, "O": 65.22, "Ti": 8.7, "Zr": 17.39}, "how_its_cells_were_made": "The learned potential PET-MAD-S 1.6 cooled 6 melts of about 100 atoms (starting temperature 3700 to 4400 K) at 82 to 96 K/ps, with its pressure corrected to DFT's, to 45% of their starting temperature, and then to 300 K in a few ps. VASP, in r²SCAN+rVV10 without spin, then relaxed each glass's atoms and volume at 0 K. Springs kept the hot anions from pairing. So fast a quench leaves more disorder than a real glass has, and the composition may really crystallise or unmix.", "cell": "Number 3 of 6. One cell's values scatter about the glass's.", "atoms_in_the_cell": {"Bi": 8, "O": 64, "Ti": 9, "Zr": 17}, "structure": {"method": "A learned potential's quench, last relaxed in r²SCAN+rVV10 by our DFT code.", "cubic_cell_side_angstrom": 10.762, "positions_angstrom": {"Bi": [[2.7, 8.53, 5.65], [3.21, 8.51, 2.39], [4.61, 1.5, 0.34], [10.59, 10.56, 8.13], [0.37, 3.09, 6.11], [3.3, 1.2, 3.93], [1.08, 5.67, 3.18], [8.05, 4.77, 3.62]], "O": [[4.57, 6.25, 1.53], [4.26, 3.79, 0.22], [8.88, 1.32, 7.16], [2.45, 7.25, 3.91], [1.97, 10.21, 7.65], [7.69, 10.25, 9.21], [7.28, 3.78, 7.95], [10.47, 3.73, 3.02], [8.94, 3.7, 5.76], [1.47, 4.48, 9.87], [4.68, 2.21, 8.62], [6.05, 5.63, 3.93], [4.58, 5.97, 9.75], [6.45, 8.24, 1.91], [8.92, 6.4, 8.36], [2.45, 6.99, 9.47], [0.47, 0.43, 2.48], [6.55, 2.48, 10.12], [0.62, 8.54, 9.07], [8.42, 10.23, 2.35], [8.54, 8.18, 4.17], [2.67, 4.59, 2.21], [3.0, 0.73, 1.77], [6.93, 4.05, 1.87], [5.86, 6.79, 7.62], [10.17, 9.63, 5.79], [8.51, 6.4, 1.81], [2.0, 9.36, 0.65], [5.19, 0.24, 3.83], [7.91, 6.11, 5.9], [9.82, 1.42, 4.26], [6.54, 0.4, 0.96], [0.83, 1.8, 8.28], [5.05, 2.32, 2.4], [5.6, 10.59, 7.9], [0.62, 2.23, 0.7], [3.86, 0.48, 6.05], [7.64, 0.13, 4.67], [8.92, 1.8, 9.82], [9.38, 4.29, 10.68], [2.42, 9.9, 3.96], [10.57, 6.53, 10.44], [6.87, 7.56, 10.02], [10.47, 8.55, 2.52], [1.84, 6.98, 1.33], [10.73, 7.06, 6.61], [7.32, 2.69, 4.02], [2.59, 2.88, 6.64], [4.61, 8.8, 10.39], [2.19, 5.76, 7.37], [8.87, 8.52, 0.41], [4.4, 4.6, 7.55], [7.02, 4.98, 10.32], [10.38, 4.32, 7.85], [7.13, 8.79, 6.63], [1.49, 4.66, 5.1], [4.1, 3.93, 4.49], [2.63, 0.52, 9.87], [4.0, 6.37, 5.89], [10.58, 10.46, 10.68], [6.53, 1.64, 6.37], [3.99, 8.4, 7.93], [4.89, 8.67, 5.14], [8.61, 1.95, 1.63]], "Ti": [[10.28, 2.11, 2.44], [3.24, 4.55, 5.94], [5.52, 7.49, 0.51], [1.48, 0.52, 0.77], [8.19, 1.82, 5.49], [3.83, 6.42, 8.03], [7.82, 3.39, 0.36], [8.51, 4.85, 7.23], [8.26, 8.15, 2.27]], "Zr": [[8.49, 0.0, 0.24], [8.55, 6.35, 10.43], [0.0, 3.1, 9.7], [5.46, 4.13, 9.2], [5.91, 6.93, 5.59], [4.81, 4.38, 2.63], [2.86, 5.44, 0.23], [0.21, 8.31, 0.55], [3.1, 1.31, 7.78], [7.14, 1.39, 8.34], [9.91, 10.1, 3.82], [0.57, 6.37, 8.45], [5.82, 10.47, 5.78], [6.1, 8.7, 8.51], [9.04, 7.93, 6.12], [2.65, 9.13, 9.33], [6.82, 1.04, 2.87]]}}, "density": {"method": "The volume that VASP's r²SCAN+rVV10 gave after the learned potential's quench.", "known_error": "It was 4% from the measured density (root mean square) in 45 oxide glasses and dense films.", "g_per_cm3": 6.23}, "thermal_conductivity": {"method": "Calculated by the harmonic theory of Allen and Feldman, in r²SCAN+rVV10 without spin, by our plane-wave PAW DFT code. That relaxed the cell's atoms again at its volume, to 0.003 eV/Å, and found its force constants by perturbation theory, at 500 eV and Γ. They were interpolated to 4×4×4 wavevectors, with the long-ranged forces of the Born charges. A mode's diffusivity sums its couplings to the others by the heat flux, and we gave that sum's delta function a Gaussian's standard deviation of 1.1 meV, which is four spacings of the lower half of the modes. The modes have Bose–Einstein statistics, and the structure is frozen at every temperature. Anharmonicity, the long free paths of sound waves, any electrons' heat and a film's interfaces are left out.", "known_error": "It usually reads low, and it failed its check on films. For about 55 bulk oxide glasses at room temperature, it gave a median 0.8 of the measured value, and 0.65 to 1.1 for eight in ten. About a quarter of those were measured as diffusivities, which we multiplied by our own heat capacities. For 19 oxide and nitride films the median was 0.8 too, but that range was 0.5 to 1.6, and it predicted the changes between one laboratory's films no better than assuming none. In–Zn and In–Ga–Zn oxides read 0.45 to 0.75, and no oxide of Hf or Zr could be checked. Other temperatures are nearly unchecked, and the cold values can be much lower still, as Si₃N₄'s was at 100 K.", "cautions": ["Some of these results are doubtful; see the notes after them."], "at_300_k_w_per_m_k": 0.897, "along_x_y_and_z_at_300_k_w_per_m_k": [0.857, 0.891, 0.944], "by_temperature_w_per_m_k": {"100 K": 0.404, "150 K": 0.59, "200 K": 0.73, "250 K": 0.828, "300 K": 0.897, "400 K": 0.982, "500 K": 1.03, "600 K": 1.06}, "notes_on_the_results": {"cautions": ["In this cell, some interpolated modes away from Γ are imaginary, and are left out."]}}, "dielectric_response": {"method": "Perturbation theory in r²SCAN+rVV10 by our DFT code, on a shifted 2×2×2 mesh, with the ions' part from the harmonic modes at Γ. One soft mode can dominate that part in a cell.", "known_error": "These weren't themselves checked against measurements. In 356 oxide cells both constants were a median 2% above those of a method in VASP, whose static constant erred by about 25% against measured oxides. That one was 1.6 to 1.8 times too high for five of nine films with much La or Zr, and only 0.4 to 0.6 of the four highest measured constants, those of Nb₂O₅, SrTa₂O₆, LaLuO₃ and a bismuth borate.", "electronic_dielectric_constant": 5.31, "static_dielectric_constant": 32.2, "mean_born_charges_e": {"Bi": 4.5, "O": -2.68, "Ti": 4.95, "Zr": 5.34}}, "run_times": ["r²SCAN+rVV10 relaxation, perturbation theory with a field and Allen–Feldman sums in our DFT code (98 atoms): 625 s on 16 vCPUs (AMD EPYC)."]}